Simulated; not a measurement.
{"property": "XPS core-level shifts at a defect", "host": "β-Si₃N₄", "formula": "Si3N4", "space_group": "P6_3/m", "defect": "Ge on a site of Si next to Hf on a site of Si", "symbol": "Ge_Si–Hf_Si(-2)", "charge": -2, "series": ["Core-level shifts of Hf in β-Si₃N₄", "Core-level shifts of Ge in β-Si₃N₄", "Core-level shifts of the host's atoms around a guest on a site of Si next to Hf on a site of Si in β-Si₃N₄"], "method": "Every value is calculated by DFT, and not measured, in the plane-wave PAW program VASP 6.6.1. The cell has 168 sites, on a lattice from r²SCAN in our DFT code, with one mean-value k-point, a cutoff of 410 eV, a finer grid for the density than usual and the PAW files Ge_d_GW, Hf_sv_GW, N and Si_GW. The start is the lowest state of this charge in an earlier search of many sites, shapes and spins, in r²SCAN and HSE06. Its relaxation is in the meta-GGA r²SCAN, as a closed shell. That state's bonds, charges and core levels are used to choose at most three atoms, within 5.5 Å of the defect. On that structure, r²SCAN, the screened hybrid HSE06 and the GGA PBEsol give each one's binding energy as the difference of two total energies (ΔSCF), without and with a whole core hole. Its electron leaves the cell, the valence electrons relax, and the atoms and the other core electrons are held. The hole has no spin, and there is no spin–orbit coupling. Such an energy holds a constant of the PAW file, so only its shift is given, from a reference in the same supercell. Our own code aligns each cell with the perfect one by its far atoms' core levels, and takes out the potential of a charged defect's images, as Kumagai and Oba's point charges (Phys. Rev. B 89, 195205) in the crystal's calculated static permittivity. Bader charges are from critic2, with the smooth valence density summed in the whole density's basins, so they can differ from all-electron ones. The warm-ups start from neutral atoms' density, which in a charged cell draws a harmless warning from VASP's mixer (BRMIX).", "definitions": "A positive shift is to a higher binding energy. It's that between two peaks of one sample, with one Fermi level, in the limit of few defects. A defect that moves the Fermi level also moves all the peaks together, which isn't counted. A charged defect's own potential is counted, with no screening by free carriers or by a nearby defect of the other sign. The initial-state part is from the Kohn–Sham core level in the ground state, and the screening part is the rest, which is negative where the electrons screen the hole better than at the reference. The final state is the one that an SCF with a closed shell reached, and there are no satellites, widths or intensities. Few atoms lie beside a dilute defect, so a shift doesn't show that its peak could be seen. A small v is a vacancy.", "lab_check": "This method missed its lab check, whose mark was a mean miss of 25%. On 36 shifts of a host's atom with one or two known bonds changed, r²SCAN's mean miss was 0.63 eV, or 56% of the measured shifts' mean size (59% in HSE06 and 52% in PBEsol). Of the 34 that were measured at 0.3 eV or more, it gave 33 the right sign and 1 almost no shift, but it gave the smaller shift of Si–H in silicon the wrong sign. All are lines of O, C, Si, Ge or As, so no metal's line was checked, and none was measured at a lone defect in a bulk crystal. They are of the same bond at a surface, at an interface or in a film, where its strain, screening and charge differ. Our shift was too large in 13 of the 14 where our defect was charged (mostly O–H), and too small in 15 of the 22 where it was neutral. On 6 shifts between two forms of a guest, mostly in heavily doped or implanted samples, r²SCAN's mean miss was 2.55 eV (89%), with every sign right. Most of that miss is from two shifts in SiO₂ between forms of opposite charge, which it made about 2.5 times too large.", "known_error": "In our tests in r²SCAN, a cell about twice as large moved 35 shifts at 16 charged defects by a mean 0.02 eV (1.5% of their mean size) and at most 0.08, and 12 shifts at 6 neutral ones by a mean 0.04 eV (6%) and at most 0.15, at a deep defect in silicon. A cutoff of 600 eV with harder PAW files for the light elements moved 20 shifts by a mean 0.01 eV (0.7%). Like atoms' core levels in the perfect cells differ by up to 0.04 eV, and mostly by under 0.01, so a shift of under 0.1 eV means little. Searching 61 defects again, with three times the random moves, found a lower state at 7 of their 183 stable charges (4%).", "notes": ["In our tests on a few gas molecules, this PAW file for Hf, with its frozen core, made Hf 4f shifts from the HfO₂ molecule's line about 0.3 eV (19%) larger than all-electron ΔSCF's in PySCF."], "lines": [{"line": "Hf 4f", "atom": "Hf1", "which": "the defect's own Hf", "neighbours_in_r²SCAN": "6 N at 1.92 to 2.71 Å", "Bader_charge_in_r²SCAN_e": 2.38, "against": "the line of Hf_Si(0) in the same crystal", "shift_eV": {"r²SCAN": -1.13, "HSE06": -1.12, "PBEsol": -1.15}, "agreement_between_methods": "The three methods agree on the sign. They span 0.03 eV, or 3% of their mean size.", "parts_in_r²SCAN_eV": {"initial_state": -1.0, "screening": -0.13}, "alignment_and_images_included_in_r²SCAN_eV": -0.85, "reference_sites_in_r²SCAN": [{"neighbours": "5 N at 1.98 to 2.85 Å", "Bader_charge_e": 2.31}]}, {"line": "Ge 2p", "atom": "Ge2", "which": "the defect's own Ge", "neighbours_in_r²SCAN": "3 N at 1.93 to 2.06 Å", "Bader_charge_in_r²SCAN_e": 1.1, "against": "the line of Ge_Si(0) in the same crystal", "shift_eV": {"r²SCAN": -2.46, "HSE06": -2.46, "PBEsol": -2.37}, "agreement_between_methods": "The three methods agree on the sign. They span 0.09 eV, or 4% of their mean size.", "parts_in_r²SCAN_eV": {"initial_state": -2.31, "screening": -0.15}, "alignment_and_images_included_in_r²SCAN_eV": -0.75, "reference_sites_in_r²SCAN": [{"neighbours": "4 N at 1.82 Å", "Bader_charge_e": 2.19}]}, {"line": "N 1s", "atom": "N4", "which": "the N whose bonds the defect changes most, or one of several such, which is on or near a site of its own, 1.8 Å from the nearest part of the defect", "neighbours_in_r²SCAN": "1 Si at 1.65 Å, 1 Hf at 1.92 Å and 1 Ge at 1.93 Å", "Bader_charge_in_r²SCAN_e": -1.88, "against": "the line of N on the same kind of site in the perfect crystal", "shift_eV": {"r²SCAN": -2.82, "HSE06": -2.82, "PBEsol": -2.7}, "shift_from_the_mean_line_of_all_its_sites_eV": {"r²SCAN": -2.72, "HSE06": -2.72, "PBEsol": -2.61}, "agreement_between_methods": "The three methods agree on the sign. They span 0.12 eV, or 4% of their mean size.", "parts_in_r²SCAN_eV": {"initial_state": -2.31, "screening": -0.51}, "alignment_and_images_included_in_r²SCAN_eV": -0.78, "reference_sites_in_r²SCAN": [{"is_this_atom's": true, "share": 0.75, "neighbours": "3 Si at 1.73 to 1.74 Å", "Bader_charge_e": -2.33, "shift_from_the_mean_eV": 0.1}, {"share": 0.25, "neighbours": "3 Si at 1.73 Å", "Bader_charge_e": -2.33, "shift_from_the_mean_eV": -0.3}]}], "structure_in_r²SCAN": {"shape": "One Hf lies between the sites, with 6 N at 1.92 to 2.71 Å. One Ge lies between the sites, with 3 N at 1.93 to 2.06 Å. A 4-fold site of Si is empty, 1.85 Å from the Hf and 1.87 Å from the Ge. A 4-fold site of Si is empty, 1.27 Å from the Hf and 3.58 Å from the Ge. The two empty sites are 2.91 Å apart. Those two atoms are 2.97 Å apart.", "largest_force_eV_per_Å": 0.02, "triplet_above_the_closed_shell_at_this_structure_and_k_point_eV": 3.57, "nearest_and_most_shifted_atoms": {"columns": "atom, x, y and z (Å from the defect's middle), Bader charge (e), and initial-state shift (eV; Ge 2p, Hf 4f, N 1s and Si 2p) from its own site in the perfect crystal, or for one of the defect's own atoms from its reference", "rows": ["Hf1 0.801 0.110 -0.633 +2.38 -1.00", "Ge2 -1.339 -0.668 1.279 +1.10 -2.31", "N3 -0.583 0.774 -3.219 -2.23 -2.73", "N4 -0.961 0.648 -0.077 -1.88 -2.31", "N5 1.948 0.982 0.995 -2.19 -1.77", "N6 0.500 -1.565 1.041 -2.15 -0.84", "N7 -0.790 0.659 2.685 -2.15 -1.71", "N8 0.503 -1.651 -1.698 -2.19 -1.88", "N9 2.119 1.049 -1.859 -2.16 -1.73", "N10 -3.178 1.132 1.213 -2.33 -0.89", "N11 3.242 -1.026 -0.359 -2.33 -0.35", "Si12 -2.247 1.519 2.656 +3.11 -1.09", "Si13 0.495 -2.624 -0.329 +3.11 -1.40", "Si14 0.237 0.301 -4.569 +3.10 -1.52", "Si15 0.205 0.269 3.978 +3.11 -1.03", "Si16 3.388 -0.057 -1.830 +3.11 -0.92", "Si17 -2.106 1.409 -3.207 +3.10 -1.57"]}, "references": {"Ge_Si(0)": "One Ge lies on a 4-fold site of Si, with 4 N at 1.82 Å.", "Hf_Si(0)": "One Hf lies on a 4-fold site of Si, with 5 N at 1.98 to 2.85 Å."}, "primitive_cell_Å": ["0.0000 0.0000 -2.9061", "3.8027 -6.5865 0.0000", "-7.6055 0.0000 0.0000"], "supercell_matrix": [[0, 2, 1], [0, 1, -1], [-4, -1, 0]], "nearest_image_Å": 13.2}, "run_times": ["r²SCAN relaxation in VASP, with core levels and a triplet's single point, 3 runs (168 atoms): 516 to 1,278 s each on 16 vCPUs (AMD EPYC, Intel Xeon).", "r²SCAN relaxation of the perfect cell in VASP, with core levels (168 atoms): 312 s on 16 vCPUs (AMD EPYC).", "r²SCAN single point in VASP, and its Bader charges in critic2, 4 runs (168 atoms): 325 to 428 s each on 16 vCPUs (AMD EPYC).", "r²SCAN single points without a core hole and with each, in VASP, from a semilocal warm-up, 4 runs (168 atoms): 261 to 1,372 s each on 16 vCPUs (AMD EPYC, Intel Xeon).", "HSE06 single point without a core hole, in VASP, from a semilocal warm-up, 4 runs (168 atoms): 697 to 6,555 s each on 16 vCPUs (AMD EPYC, Intel Xeon).", "HSE06 single point with a core hole, in VASP, from a semilocal warm-up, 7 runs (168 atoms): 745 to 6,570 s each on 16 vCPUs (AMD EPYC, Intel Xeon).", "PBEsol single points without a core hole and with each, in VASP, from a semilocal warm-up, 4 runs (168 atoms): 237 to 498 s each on 16 vCPUs (AMD EPYC, Intel Xeon).", "PBEsol single point without a core hole, in VASP, from a semilocal warm-up (168 atoms): 283 s on 16 vCPUs (AMD EPYC)."]}